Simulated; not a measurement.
{"formula": "KBa3TaO6", "space_group": "R-3c", "property": "refractive index and optical absorption", "method": {"name": "r²SCAN by independent particles, moved to HSE06's gap, without excitons, local fields, phonons or spin–orbit coupling", "program": "dft", "known_error": "In our tests on 54 crystals with direct gaps over 1.2 eV, it missed the refractive index measured below the gap by 3% on average, while Abbe numbers were about a quarter too high, and absorption near the edge was often only half the measured."}, "notes": ["The onsets share the error of HSE06's gap. In our tests on 35 oxides of early transition metals to which it gave over 4 eV, HSE06's gap was always wider than the measured one, mostly an edge of absorption, by 1.0 eV on average.", "Coordinates of k are in the reciprocal axes of the conventional cell.", "The remaining notes are on the crystal's structure and ground state.", "In a wide-gap oxide of Ti, V, Nb, Ta, Mo or W, the gap in r²SCAN is typically 0 to 15% below the measured edge of absorption, by our tests."], "structure": {"cell": {"a": 10.204, "c": 12.735}, "sites": [["K", "6a", 0, 0, 0.25], ["Ba", "18e", 0.3535, 0, 0.25], ["Ta", "6b", 0, 0, 0], ["O", "36f", 0.0209, 0.1721, 0.4097]], "relaxed_in": "r²SCAN", "starting_structure": "a guess, made by putting other elements into another crystal's structure, and relaxing or resizing it with learned potentials"}, "values": {"refractive_index_at_long_wavelengths": 1.93, "electronic_permittivity": 3.73, "refractive_index_at_589_nm": 1.97, "refractive_index_at_589_nm_by_polarisation": {"across c": 1.98, "along c": 1.96}, "birefringence_at_long_wavelengths": 0.018, "birefringence_at_589_nm": 0.02, "abbe_number": 34, "onset_of_direct_absorption_at_1_per_μm_eV": 5.15, "onset_above_band_gap_eV": 0.12, "onset_of_direct_absorption_at_10_per_μm_eV": 5.42, "direct_absorption_at_589_nm_per_μm": 0, "efficiency_of_an_ideal_solar_cell_0.5_μm_thick_by_direct_absorption_percent": 0.0}, "ground_state": {"method": "r²SCAN", "program": "dft", "energy_above_hull_meV_per_atom": 0, "magnetic_order": "none"}, "notes_on_the_results": {"notes": ["Every transition is moved up by 1.05 eV, which makes the least direct gap 5.04 eV, as in HSE06. That is also its band gap, to within 0.02 eV.", "The transition across r²SCAN's least direct gap, at the zone-boundary point k = (0, 0.5, 1), is forbidden or nearly so: its Kane energy 2|p|²/m is under 0.01 eV. The first transition at that point whose mean Kane energy is 1 eV or more lies 1.10 eV higher.", "Some polarisation reaches 1 per μm at 5.13 eV, and at 5.23 eV all of them do, a spread of 0.09 eV. By axis, it is first reached at 5.13 eV across c and 5.23 eV along c.", "Up to 12 eV, the mean ε₂, smoothed by 0.1 eV, has peaks of 4.7 at 6.8 eV, 3.3 at 7.9 eV and 4.0 at 10.4 eV."]}, "run_times": {"this_property": ["HSE06 single point with band energies (22 atoms, 3×3×3 k-mesh, bands at 4 k-points): 22 s on 16 vCPUs (AMD EPYC).", "r²SCAN single point with independent-particle optics (22 atoms, 54 k-points, 205 bands, k·p interpolation between the k-points): 1.9 min on 4 vCPUs (Intel Xeon).", "r²SCAN single point with independent-particle optics (22 atoms, 54 k-points, 1 k-point for the optics, 82 empty bands): 41 s on 4 vCPUs (Intel Xeon).", "Together these used 16 vCPU-minutes."]}}